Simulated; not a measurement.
{"layers_of": "F", "formula": "F", "series": "Only the coverage changes.", "face": "PtSi(011)", "about": "Part of a network of reactions for the thermal atomic layer deposition of PtSi on itself. The slab was cut from the crystal at rev-vdW-DF2's lattice (a = 5.657, b = 3.626, c = 5.967 Å), and is 8.2 Å thick, with its lowest 50% of atoms held and Si outermost. In rev-vdW-DF2 it had the lowest surface energy of 37 endings of 9 low-index faces that aren't polar, each in its smallest cell, at chemical potentials midway between those of the film's equilibria with its two neighbouring solids. In rev-vdW-DF2's tests of this slab with Cl, CO and an adatom, a finer k-mesh than the energies' moved an energy of adsorption by up to 0.02 eV (1.4%), and more held layers by 0.11 eV (9.7%), where the percentages are of those energies' mean size.", "method": "Plane-wave PAW DFT in our DFT code. rev-vdW-DF2 made the structures and vibrations, from starts that learned potentials proposed, and r²SCAN+rVV10, optB88-vdW and RPBE are single points on those structures. optB88-vdW is close kin to rev-vdW-DF2, so their agreement shows little. RPBE has no dispersion, so it binds large fragments too weakly, to the slab and to each other. A star marks what is adsorbed. Energies are electronic, with no zero-point energy unless they say so. PET-MAD ran with D3 dispersion. The slab is Pt48Si48, with its lowest 48 atoms held, in a cell of 1.58 nm² by 25 Å, with a dipole correction. Its k-mesh is 2×2 shifted for structures and 2×2 shifted for energies, which are extrapolated from a Gaussian smearing of 0.2 eV. Each energy had a search for lower electronic states. rev-vdW-DF2's also tested for a magnet, and the other methods have spin only where it found one. Each layer is the lowest that was found with every copy whole and touching the slab, and with no atom of the slab over about 1.8 Å from its site. It has to repeat with the cell, so an order that doesn't fit is missed. Copies may not come within bonding distance, of about 1.25 single bonds, except by metal, Si or B atoms, or as bare P. Nothing here tests a layer against breaking up, or against a compound of the film.", "known_errors": ["Against 9 binding energies of H, O and small molecules on Ru, Rh and Ir, derived from measurements, the mean absolute error was 0.33 eV (29% of the mean size) in rev-vdW-DF2, 0.49 (43%) in r²SCAN+rVV10, 0.33 (29%) in optB88-vdW and 0.29 (25%) in RPBE. In rev-vdW-DF2, all of them were too strong. RPBE's error is mostly that of NH₃ and two alkanes, which it binds too weakly or not at all. In rev-vdW-DF2, 7 differences between them of over 0.2 eV (0.61 on average) were 25% off, and 100% had the right sign. So rev-vdW-DF2 missed our pass mark (0.2 eV and 25%, with differences under 50% off and 85% right in sign). Trends between faces are barely tested. No measured case had a halogen, a precursor or a large ligand, or was on Mo or a compound.", "Against the 7 densest layers seen in vacuum on Ru and Rh, the mean absolute error was 0.10 of a layer (17% of the mean size) in rev-vdW-DF2, 0.14 (23%) in r²SCAN+rVV10, 0.10 (17%) in optB88-vdW and 0.08 (14%) in RPBE. Ours end where one more molecule binds by under 30 kT, partly at assumed temperatures, and Cl's and Br's were 56% and 31% too dense in rev-vdW-DF2, though slow sticking may limit the measured ones. Against 2 measured falls of binding with coverage on Ru, the mean absolute error was 0.18 eV (41% of the mean size) in rev-vdW-DF2, 0.15 (34%) in r²SCAN+rVV10, 0.18 (40%) in optB88-vdW and 0.07 (16%) in RPBE. So rev-vdW-DF2 met our pass mark (20% in the layers, and 0.2 eV and 50% in the falls). No measured case was of a large ligand, or on Mo or a compound.", "For 42 random fragments and faces, a search twice as long from another seed differed by 0.010 eV a copy on average over 216 counts (4% of their mean change with coverage), and 0.24 at worst, where no atom of the slab had moved by over 0.8 Å. Where one had, it was 0.037 eV a copy on average over 69 counts (11% of their mean change with coverage), and 0.23 at worst.", "In 54 random cases with no spin in the narrower cells, VASP's r²SCAN+rVV10 gave the changes in a copy's mean energy with coverage within 0.011 eV of this program's on average (2.4% of their mean size), and 0.05 eV at worst."], "search": "At each count the learned potential PET-MAD began 64 to 112 relaxations, of ordered and random arrangements and of changes to the lowest. Another learned potential also ranked the lowest, with short anneals. DFT relaxed up to 4 of each count, and a lower one may exist.", "reaction": "½ F2(g) → F*", "how_to_read": "A further copy's energy is the mean for those added since the row before. Structures have z from the clean slab's highest atom. Only the last listed copy vibrates, with everything else still, and it needn't be a typical one.", "clean_face_in_rev-vdW-DF2": {"sides_Å": [[13.3, 0.0], [-5.96, 11.88]], "repeats_of_its_smallest_cell": 4, "work_function_eV": 5.07}, "layers": [{"copies": 1, "per_nm²": 0.6, "in_rev-vdW-DF2": {"copies_by_their_bonds": {"F to 1 Si": 1}, "bonds_to_the_slab_Å": {"F–Si": "1.61"}, "mean_bader_charge_e": -0.85, "work_function_eV": 5.19, "largest_move_of_a_slab_atom_Å": 0.08, "the_last_copy's_wavenumbers_cm-1": "129 151 641", "structure_Å": "F 7.71 8.51 1.51"}}, {"copies": 4, "per_nm²": 2.5, "mean_of_all_copies_eV": {"rev-vdW-DF2": -4.52, "r²SCAN+rVV10": -4.86, "optB88-vdW": -4.55, "RPBE": -4.33}, "in_rev-vdW-DF2": {"copies_by_their_bonds": {"F to 1 Si": 4}, "bonds_to_the_slab_Å": {"F–Si": "1.61"}, "to_the_nearest_other_copy_Å": "3.75 to 3.78", "mean_bader_charge_e": -0.85, "work_function_eV": 5.6, "largest_move_of_a_slab_atom_Å": 0.07, "the_last_copy's_wavenumbers_cm-1": "128 149 649", "structure_Å": "F -0.80 5.54 1.52; F -0.08 9.21 1.51; F 1.05 0.27 1.52; F 4.05 2.57 1.51"}}, {"copies": 8, "per_nm²": 5.1, "mean_of_all_copies_eV": {"rev-vdW-DF2": -4.52, "r²SCAN+rVV10": -4.87, "optB88-vdW": -4.55, "RPBE": -4.33}, "in_rev-vdW-DF2": {"copies_by_their_bonds": {"F to 1 Si": 8}, "bonds_to_the_slab_Å": {"F–Si": "1.60"}, "to_the_nearest_other_copy_Å": "3.74", "mean_bader_charge_e": -0.84, "work_function_eV": 6.17, "largest_move_of_a_slab_atom_Å": 0.07, "the_last_copy's_wavenumbers_cm-1": "126 148 657", "structure_Å": "F -0.10 9.19 1.52; F 2.87 11.45 1.52; F -0.80 5.51 1.52; F 7.69 8.48 1.52; F 9.53 3.24 1.52; F 4.71 6.22 1.52; F 4.02 2.54 1.52; F 1.04 0.28 1.52"}}, {"copies": 9, "per_nm²": 5.7, "mean_of_all_copies_eV": {"r²SCAN+rVV10": -4.7, "optB88-vdW": -4.41, "RPBE": -4.16}, "in_rev-vdW-DF2": {"copies_by_their_bonds": {"F to 1 Si": 9}, "bonds_to_the_slab_Å": {"F–Si": "1.60 to 1.61"}, "to_the_nearest_other_copy_Å": "2.50 to 3.80", "mean_bader_charge_e": -0.84, "work_function_eV": 6.25, "largest_move_of_a_slab_atom_Å": 0.73, "the_last_copy's_wavenumbers_cm-1": "131 150 656", "structure_Å": "F -0.15 9.20 1.51; F 9.50 3.26 1.51; F 2.84 11.47 1.51; F -0.84 5.54 1.52; F 9.02 7.75 1.48; F 6.91 9.06 1.31; F 4.01 2.55 1.52; F 4.65 6.32 1.48; F 0.97 0.27 1.47"}}, {"copies": 10, "per_nm²": 6.3, "mean_of_all_copies_eV": {"rev-vdW-DF2": -4.32, "r²SCAN+rVV10": -4.64, "RPBE": -4.1}, "in_rev-vdW-DF2": {"copies_by_their_bonds": {"F to 1 Si": 10}, "bonds_to_the_slab_Å": {"F–Si": "1.59 to 1.61"}, "to_the_nearest_other_copy_Å": "2.52 to 3.64", "mean_bader_charge_e": -0.84, "work_function_eV": 6.26, "largest_move_of_a_slab_atom_Å": 1.68, "the_last_copy's_wavenumbers_cm-1": "116 200 676"}}, {"copies": 12, "per_nm²": 7.6, "mean_of_all_copies_eV": {"rev-vdW-DF2": -4.1, "r²SCAN+rVV10": -4.4, "optB88-vdW": -4.15, "RPBE": -3.85}, "in_rev-vdW-DF2": {"copies_by_their_bonds": {"F to 1 Si": 12}, "bonds_to_the_slab_Å": {"F–Si": "1.59 to 1.63"}, "to_the_nearest_other_copy_Å": "2.43 to 3.59", "mean_bader_charge_e": -0.84, "work_function_eV": 6.51, "largest_move_of_a_slab_atom_Å": 1.42, "the_last_copy's_wavenumbers_cm-1": "126 151 653", "structure_Å": "F 11.34 1.73 2.07; F 0.05 9.09 1.48; F 3.43 7.04 1.42; F 0.19 0.12 1.18; F 7.55 8.51 1.43; F 4.24 2.53 1.44; F 5.56 5.74 1.26; F -3.39 12.04 1.67; F 3.13 10.63 1.14; F 8.11 0.92 1.59; F 9.55 3.34 1.37; F -0.93 5.57 1.51"}}, {"copies": 16, "per_nm²": 10.1, "mean_of_all_copies_eV": {"rev-vdW-DF2": -3.87, "r²SCAN+rVV10": -4.13, "optB88-vdW": -3.96, "RPBE": -3.61}, "in_rev-vdW-DF2": {"copies_by_their_bonds": {"F to 1 Si": 16}, "bonds_to_the_slab_Å": {"F–Si": "1.59 to 1.62"}, "to_the_nearest_other_copy_Å": "2.44 to 2.53", "mean_bader_charge_e": -0.84, "work_function_eV": 6.58, "largest_move_of_a_slab_atom_Å": 1.34, "the_last_copy's_wavenumbers_cm-1": "143 200 656", "structure_Å": "F 0.14 0.17 1.18; F 6.18 6.28 1.69; F 4.20 10.68 1.46; F 2.52 0.33 1.69; F 3.80 6.11 1.17; F 11.22 1.73 2.05; F 1.59 7.67 2.05; F -1.61 6.04 1.28; F 8.02 0.10 1.28; F -0.30 9.12 1.31; F 9.33 3.18 1.31; F 3.28 3.22 1.25; F 0.54 4.73 1.46; F 5.49 1.99 1.45; F 6.95 9.16 1.25; F -4.14 7.93 1.45"}}, {"copies": 18, "per_nm²": 11.4, "mean_of_all_copies_eV": {"rev-vdW-DF2": -3.66, "r²SCAN+rVV10": -3.91, "optB88-vdW": -3.75, "RPBE": -3.39}, "in_rev-vdW-DF2": {"copies_by_their_bonds": {"F to 1 Si": 16, "F to 2 Pt": 2}, "bonds_to_the_slab_Å": {"F–Pt": "2.22 to 2.30", "F–Si": "1.59 to 1.63"}, "to_the_nearest_other_copy_Å": "2.43 to 3.13", "mean_bader_charge_e": -0.81, "work_function_eV": 6.82, "largest_move_of_a_slab_atom_Å": 1.48, "the_last_copy_is_bonded": "F to 1 Si", "the_last_copy's_wavenumbers_cm-1": "206 224 661", "structure_Å": "F 0.11 9.13 1.56; F 3.49 7.15 1.59; F -1.26 4.05 2.58; F -2.18 6.03 1.29; F 4.12 10.67 1.48; F 1.75 3.43 2.06; F 7.98 0.13 1.18; F 5.60 5.79 1.28; F -2.87 8.96 0.64; F 6.81 9.85 1.75; F 7.86 7.74 1.16; F 4.03 2.59 1.44; F 2.64 0.21 1.49; F 6.57 2.98 0.54; F 0.23 0.53 1.20; F 9.42 3.19 1.42; F 11.11 1.46 2.07; F 0.31 5.64 1.39"}}], "denser_layers": "With 20 copies DFT's relaxations left no such layer: one of the slab's atoms left its site (4 starts). So the last row is where the search ended, and a real layer may saturate before or after it.", "lower_structures": ["In rev-vdW-DF2, with 18 in the cell, a start in which one of the slab's atoms left its site ended 1.32 eV a cell lower, so that layer is at best metastable."], "whether_the_methods_agree_on_further_copies": {"margin_eV": 0.05, "on_each_member's_sign": {"agree": 4, "disagree": 0}, "on_each_pair's_order": {"agree": 3, "disagree": 0, "too_close_to_tell": 3}}, "doubts": ["Some of these results are doubtful; see the notes after them."], "notes_on_the_results": {"doubts": ["With 10, 12, 16, 18 in the cell, atoms of the slab move by up to 1.7 Å, which the listed structures don't show. So those energies include a lifting of atoms or a rebuilding of the face, which wasn't searched for itself. They can lie several eV a cell above the lowest, so no further copy's energy is listed between such a row and the next."]}, "run_times": ["a search for a fragment's layers with the learned potential PET-MAD (120 atoms): 4,439 s on 16 vCPUs (AMD EPYC).", "anneals by molecular dynamics, and relaxations with a learned potential, and not DFT, 10 runs (97 to 117 atoms): 89 to 121 s each on one shared H100.", "relaxations with a learned potential, and not DFT, 10 runs (97 to 117 atoms): 1 to 4 s each on one shared H100.", "rev-vdW-DF2 relaxation of a slab in our DFT code, 33 runs (96 to 117 atoms): 43 to 628 s each on 16 vCPUs (AMD EPYC, Intel Xeon).", "rev-vdW-DF2 single point on a slab in our DFT code, with a search for lower electronic states, 10 runs (96 to 114 atoms): 25 to 528 s each on 16 vCPUs (AMD EPYC, Intel Xeon).", "r²SCAN+rVV10 single point on a slab in our DFT code, with a search for lower electronic states, 9 runs (96 to 114 atoms): 137 to 299 s each on 16 vCPUs (AMD EPYC).", "optB88-vdW single point on a slab in our DFT code, with a search for lower electronic states, 9 runs (96 to 114 atoms): 42 to 67 s each on 16 vCPUs (AMD EPYC).", "RPBE single point on a slab in our DFT code, with a search for lower electronic states, 9 runs (96 to 114 atoms): 25 to 55 s each on 16 vCPUs (AMD EPYC).", "rev-vdW-DF2 force constants of an adsorbate by finite differences in our DFT code, 8 runs (97 to 114 atoms): 134 to 189 s each on 16 vCPUs (AMD EPYC)."]}